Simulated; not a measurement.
{"material": "amorphous SiO₂/largely crystalline HfO₂ with an oxide layer of 75% Lu and 25% P", "family": "dipole layers between amorphous silica and largely crystalline hafnia", "design": {"dopant": "Lu", "codopant": "P", "share": 25}, "added_cations_1e14_per_cm2": {"Lu": 5.44, "P": 1.81}, "method": "Learned potentials made this structure. NEP89 quenched the two films, and PET-MAD relaxed them, and then, with every mass set to 25 u, melted the middle of the stack at 5000 K, held it at 3200 K for 4.5 ps, cooled it to 1400 K in 9 ps and then to 100 K, and relaxed it. r²SCAN at 500 eV (PAW, Γ point, dipole correction) then relaxed it for up to 12 steps, towards 0.12 eV/Å. Atoms tagged 0 stayed where the potentials put them, and those tagged 2 moved as one body. The undoped stacks' and crystalline oxides' values were calculated beforehand in the DFT code, with the same PAW files. A threshold shift is the vacuum step of a blank, which is the same stack with a layer of HfO₂, less this stack's. In trials with P alone, no chain of bonds joined the silica to the hafnia in 3 of 16 cells. The shift of such a cell is that of two separate faces with the oxide between them, and not of a bonded gate stack.", "check_against_measurements": "This method missed its check: for six elements, differences between mean shifts were 0.32 V off, where 0.25 was allowed and predicting no change gives 0.44. That supports a large change's direction, and not its size. The other quantities are unchecked. No measured shift was compared for Lu. No measured shift was compared for P.", "limits": "There is no silicon channel, gate metal or fixed charge, and the layer was put at the interface by hand. The potentials have no explicit long-range electrostatics. PET-MAD's energies favour large dipoles more than r²SCAN's do, so it probably exaggerates differences between layers. The slab's free faces can set its gap. The melt's height is fixed by an assumed volume for each oxide, which the added thickness mostly repeats.", "note": "This is one small glass. Its step scatters from glass to glass by 0.6 to 1.2 V, depending on the layer, so only the mean of many is a prediction. A state's shares are as the DFT code divides it among the atoms, and another division would give other shares.", "zero_of_the_shifts": "The blank only adds HfO₂ to HfO₂, which should shift nothing, yet its vacuum step lies 0.26 ± 0.05 V from that of the stack with no layer, for an unknown cause. So the zero of these shifts is unsure by about that much, and those from the blank were mostly more negative than the measured ones.", "threshold_shift_of_all_cells_V": {"mean": -0.301, "standard_error": 0.088, "cells": 125, "mean_from_the_stack_with_no_layer": -0.046}, "r2SCAN": {"vacuum_step_hafnia_less_silica_eV": 0.408, "slab_gap_eV": 2.694, "highest_filled_state_shares": {"Si": 0.0, "O": 0.91, "Hf": 0.04, "Lu": 0.05, "P": 0.0}, "lowest_empty_state_shares": {"Si": 0.46, "O": 0.53, "Hf": 0.0, "Lu": 0.0, "P": 0.0}, "threshold_shift_V": -1.675, "largest_force_left_eV_per_angstrom": 0.112, "dopants": {"Lu": {"effective_coordination_number": 4.76, "oxygen_bond_angstrom": 2.166, "share_of_its_oxygens_on_Si": 0.38, "share_of_its_oxygens_on_Hf": 0.58}, "P": {"effective_coordination_number": 3.96, "oxygen_bond_angstrom": 1.537, "share_of_its_oxygens_on_Si": 0.25, "share_of_its_oxygens_on_Hf": 0.38}}, "Si_O_Si_bridges": 40, "oxygens_on_one_Si": 15, "O_O_bonds": 0}, "structure_from_the_learned_potentials": {"cell_angstrom": [10.5, 10.5, 30.0], "elements": "Si O Si O O O O O O Si O O Si O O O Si O O O Si O O O Si O O O O O Si O Si Si Si Si Si Si O O O O O Si Si O O O Si O O Si O Si Si O O Si O Si O O O O Si O O O O O Si O O O O Hf O O O O Hf O O Hf O Hf Hf O O O O O Hf O Hf O Hf O Hf Hf Hf O Hf O Hf O Hf O Hf O O Hf O O Hf O Hf O O O O O O Hf Hf Hf Hf O O O O Hf O O O O O O O O O Hf O O O O Lu O O O O Lu O P O O Lu O O Lu Lu O O Lu O P", "tags": "1101011001111011100000001111101011110001110010010010100110011011100100011222211212221212111121121112121222112221121122111211122112222222111122121111111111111111111111", "positions_angstrom": [[8.68, 0.012, 14.494], [4.71, 1.29, 14.007], [9.562, 9.841, 6.778], [8.136, 6.386, 10.527], [8.583, 8.67, 6.17], [8.871, 9.774, 13.019], [9.185, 1.54, 14.222], [3.155, 3.699, 8.333], [9.185, 4.072, 6.073], [1.084, 7.101, 11.215], [2.807, 10.179, 10.705], [9.471, 9.977, 15.752], [7.706, 7.926, 10.01], [2.905, 9.26, 8.066], [1.378, 8.049, 9.868], [5.977, 3.227, 10.32], [2.381, 9.199, 9.563], [1.441, 1.63, 7.769], [7.373, 2.01, 6.252], [2.531, 6.176, 7.783], [7.741, 3.559, 6.704], [5.068, 5.57, 8.063], [2.299, 7.861, 5.842], [6.284, 1.317, 8.524], [3.602, 2.315, 13.443], [1.264, 3.069, 10.065], [10.43, 7.864, 12.041], [2.046, 4.324, 12.25], [3.67, 5.859, 14.21], [8.574, 0.166, 7.795], [2.93, 4.764, 15.235], [7.752, 3.458, 8.36], [1.946, 0.044, 12.176], [7.093, 2.414, 9.435], [5.966, 3.649, 11.866], [5.477, 0.078, 14.794], [7.122, 0.737, 7.268], [2.515, 6.272, 6.165], [0.587, 4.054, 7.788], [2.111, 9.541, 13.361], [4.833, 9.176, 14.472], [3.588, 5.588, 10.171], [2.121, 0.061, 5.864], [1.067, 1.28, 6.2], [7.06, 6.458, 11.771], [4.037, 5.784, 5.688], [10.129, 0.573, 5.865], [0.383, 10.494, 11.566], [3.575, 5.255, 8.617], [0.416, 9.106, 7.29], [7.122, 3.174, 12.793], [7.108, 8.424, 6.869], [7.058, 0.054, 14.553], [5.492, 5.781, 6.502], [1.964, 9.177, 6.74], [8.806, 9.057, 10.437], [0.504, 7.888, 17.196], [1.657, 3.068, 8.505], [7.347, 8.009, 8.428], [0.825, 4.176, 11.2], [6.483, 7.902, 11.184], [6.373, 9.893, 6.709], [2.418, 7.121, 12.108], [10.009, 3.762, 11.936], [9.738, 9.301, 11.77], [0.985, 2.749, 5.491], [1.237, 5.369, 5.617], [8.137, 1.69, 10.368], [6.233, 7.219, 6.236], [6.572, 4.59, 6.176], [0.334, 4.105, 6.188], [2.128, 4.455, 18.758], [7.779, 6.387, 13.225], [2.363, 8.159, 22.689], [0.6, 3.226, 24.504], [4.112, 7.045, 22.976], [5.857, 5.639, 22.49], [7.466, 4.391, 20.415], [3.92, 4.597, 16.537], [7.616, 0.419, 24.441], [5.895, 0.474, 20.327], [4.108, 3.23, 24.502], [0.606, 0.417, 24.447], [4.105, 1.794, 22.977], [10.474, 3.863, 20.228], [0.612, 7.043, 22.982], [0.47, 7.872, 19.137], [7.603, 3.228, 24.5], [7.575, 1.599, 20.794], [9.501, 9.25, 19.382], [4.179, 1.545, 20.892], [9.854, 4.23, 17.5], [9.354, 4.378, 24.077], [1.496, 5.378, 15.545], [5.848, 5.548, 20.267], [2.35, 0.382, 22.492], [9.229, 0.539, 20.323], [9.81, 1.352, 18.625], [7.684, 8.184, 19.305], [2.354, 4.377, 24.077], [2.575, 5.655, 20.366], [5.855, 2.91, 22.682], [0.621, 3.008, 18.525], [4.104, 5.669, 24.443], [0.602, 1.792, 22.975], [4.118, 8.478, 24.504], [3.353, 8.726, 18.093], [5.674, 4.697, 18.369], [5.857, 4.379, 24.071], [7.611, 8.478, 24.502], [5.862, 8.162, 22.681], [3.565, 5.496, 12.168], [0.618, 1.212, 20.885], [9.355, 5.638, 22.496], [5.392, 5.998, 16.925], [5.343, 0.47, 16.425], [9.365, 9.63, 24.073], [9.365, 8.16, 22.689], [2.38, 1.808, 18.77], [0.605, 2.035, 16.574], [7.295, 9.55, 20.656], [0.616, 8.475, 24.509], [7.546, 6.915, 20.845], [2.488, 0.56, 20.293], [9.178, 5.273, 20.424], [7.607, 1.794, 22.971], [5.864, 9.627, 24.072], [1.618, 9.636, 19.069], [2.519, 9.595, 16.492], [5.859, 0.386, 22.49], [7.603, 5.671, 24.449], [7.611, 7.045, 22.976], [4.108, 0.419, 24.446], [2.353, 2.906, 22.692], [9.36, 0.385, 22.486], [2.348, 5.634, 22.494], [4.452, 3.383, 12.459], [2.45, 7.168, 18.971], [4.189, 6.814, 20.882], [9.218, 6.684, 18.853], [0.606, 5.667, 24.454], [2.363, 9.628, 24.078], [6.107, 7.166, 18.543], [9.354, 2.912, 22.684], [8.603, 7.055, 15.491], [2.496, 1.525, 12.537], [10.264, 6.05, 16.5], [8.841, 4.695, 14.869], [6.535, 5.652, 15.29], [4.095, 7.474, 16.668], [5.836, 5.352, 11.869], [9.225, 2.78, 16.016], [4.239, 9.861, 19.517], [6.419, 0.962, 17.46], [5.612, 1.731, 18.541], [4.162, 4.334, 20.401], [3.978, 3.334, 18.538], [7.45, 1.831, 16.8], [6.942, 10.248, 18.256], [8.851, 2.179, 12.228], [3.046, 8.283, 14.814], [0.655, 5.696, 10.583], [0.622, 6.648, 20.811], [0.542, 10.466, 17.067], [2.96, 3.247, 14.579], [7.943, 5.928, 14.73]]}, "structure_after_r2SCAN": {"cell_angstrom": [10.5, 10.5, 30.0], "elements": "Si O Si O O O O O O Si O O Si O O O Si O O O Si O O O Si O O O O O Si O Si Si Si Si Si Si O O O O O Si Si O O O Si O O Si O Si Si O O Si O Si O O O O Si O O O O O Si O O O O Hf O O O O Hf O O Hf O Hf Hf O O O O O Hf O Hf O Hf O Hf Hf Hf O Hf O Hf O Hf O Hf O O Hf O O Hf O Hf O O O O O O Hf Hf Hf Hf O O O O Hf O O O O O O O O O Hf O O O O Lu O O O O Lu O P O O Lu O O Lu Lu O O Lu O P", "tags": "1101011001111011100000001111101011110001110010010010100110011011100100011222211212221212111121121112121222112221121122111211122112222222111122121111111111111111111111", "positions_angstrom": [[8.537, -0.102, 14.445], [4.634, 1.205, 13.955], [9.562, 9.841, 6.778], [8.106, 6.319, 10.453], [8.583, 8.67, 6.17], [8.82, 9.698, 12.966], [9.015, 1.439, 14.212], [3.155, 3.699, 8.333], [9.185, 4.072, 6.073], [1.07, 7.063, 11.188], [2.767, 10.134, 10.724], [9.311, 9.863, 15.71], [7.704, 7.88, 10.0], [2.905, 9.26, 8.066], [1.392, 8.0, 9.838], [5.944, 3.198, 10.29], [2.38, 9.167, 9.564], [1.441, 1.63, 7.769], [7.373, 2.01, 6.252], [2.531, 6.176, 7.783], [7.741, 3.559, 6.704], [5.068, 5.57, 8.063], [2.299, 7.861, 5.842], [6.284, 1.317, 8.524], [3.545, 2.254, 13.409], [1.238, 3.043, 10.051], [10.404, 7.829, 11.988], [2.034, 4.286, 12.211], [3.613, 5.772, 14.178], [8.574, 0.166, 7.795], [2.828, 4.691, 15.183], [7.752, 3.458, 8.36], [1.859, 0.022, 12.16], [7.086, 2.414, 9.432], [5.916, 3.6, 11.842], [5.34, -0.089, 14.677], [7.122, 0.737, 7.268], [2.515, 6.272, 6.165], [0.587, 4.054, 7.788], [1.929, 9.513, 13.342], [4.645, 9.056, 14.263], [3.568, 5.612, 10.158], [2.121, 0.061, 5.864], [1.067, 1.28, 6.2], [7.044, 6.379, 11.715], [4.037, 5.784, 5.688], [10.129, 0.573, 5.865], [0.314, 10.489, 11.502], [3.575, 5.255, 8.617], [0.416, 9.106, 7.29], [7.092, 3.123, 12.736], [7.108, 8.424, 6.869], [6.917, -0.134, 14.414], [5.492, 5.781, 6.502], [1.964, 9.177, 6.74], [8.802, 9.01, 10.387], [0.457, 7.778, 17.084], [1.657, 3.068, 8.505], [7.347, 8.009, 8.428], [0.797, 4.148, 11.189], [6.492, 7.85, 11.173], [6.373, 9.893, 6.709], [2.387, 7.081, 12.108], [9.982, 3.743, 11.932], [9.711, 9.264, 11.73], [0.985, 2.749, 5.491], [1.237, 5.369, 5.617], [8.146, 1.688, 10.34], [6.233, 7.219, 6.236], [6.572, 4.59, 6.176], [0.334, 4.105, 6.188], [2.001, 4.331, 18.668], [7.785, 6.25, 13.143], [2.243, 8.006, 22.573], [0.48, 3.073, 24.388], [3.992, 6.893, 22.859], [5.738, 5.486, 22.374], [7.368, 4.261, 20.289], [3.793, 4.526, 16.488], [7.496, 0.266, 24.324], [5.768, 0.323, 20.231], [3.988, 3.077, 24.386], [0.487, 0.264, 24.33], [3.986, 1.642, 22.861], [10.358, 3.716, 20.174], [0.492, 6.89, 22.866], [0.371, 7.746, 19.031], [7.484, 3.076, 24.384], [7.438, 1.462, 20.665], [9.407, 9.129, 19.282], [4.062, 1.409, 20.772], [9.741, 4.104, 17.468], [9.235, 4.225, 23.961], [1.39, 5.321, 15.427], [5.751, 5.409, 20.164], [2.231, 0.229, 22.376], [9.094, 0.414, 20.212], [9.648, 1.237, 18.498], [7.591, 8.062, 19.193], [2.234, 4.225, 23.961], [2.469, 5.536, 20.265], [5.736, 2.757, 22.566], [0.519, 2.875, 18.488], [3.985, 5.516, 24.327], [0.482, 1.639, 22.859], [3.999, 8.325, 24.388], [3.227, 8.618, 17.993], [5.575, 4.592, 18.254], [5.737, 4.226, 23.955], [7.492, 8.325, 24.386], [5.743, 8.009, 22.564], [3.542, 5.458, 12.164], [0.498, 1.08, 20.746], [9.235, 5.485, 22.38], [5.294, 5.915, 16.832], [5.207, 0.191, 16.324], [9.245, 9.478, 23.957], [9.246, 8.007, 22.572], [2.264, 1.673, 18.666], [0.488, 1.925, 16.49], [7.183, 9.407, 20.55], [0.497, 8.322, 24.393], [7.451, 6.777, 20.717], [2.378, 0.425, 20.188], [9.075, 5.142, 20.304], [7.488, 1.641, 22.855], [5.745, 9.475, 23.956], [1.505, 9.508, 18.964], [2.413, 9.526, 16.394], [5.74, 0.233, 22.374], [7.483, 5.518, 24.333], [7.492, 6.892, 22.86], [3.989, 0.266, 24.329], [2.233, 2.753, 22.576], [9.241, 0.232, 22.369], [2.229, 5.481, 22.378], [4.409, 3.322, 12.43], [2.345, 7.05, 18.879], [4.088, 6.686, 20.757], [9.141, 6.556, 18.701], [0.486, 5.514, 24.338], [2.244, 9.475, 23.961], [6.031, 7.07, 18.39], [9.234, 2.76, 22.567], [8.544, 6.944, 15.405], [2.423, 1.497, 12.498], [10.16, 5.93, 16.466], [8.714, 4.552, 14.843], [6.436, 5.604, 15.174], [3.984, 7.385, 16.566], [5.8, 5.301, 11.818], [9.065, 2.635, 16.052], [4.124, 9.719, 19.413], [6.255, 0.778, 17.342], [5.43, 1.551, 18.398], [4.058, 4.212, 20.295], [3.868, 3.218, 18.442], [7.228, 1.676, 16.637], [6.844, 10.112, 18.151], [8.848, 2.125, 12.227], [2.864, 8.176, 14.758], [0.634, 5.66, 10.558], [0.503, 6.516, 20.696], [0.426, 10.36, 17.0], [2.884, 3.175, 14.533], [7.871, 5.813, 14.666]]}, "run_times": ["melt and quench of 2 cells with the learned potential PET-MAD, 64 runs (166 atoms): 4,031 to 7,036 s each on 4 vCPUs (AMD EPYC).", "r²SCAN relaxation, 126 runs (166 atoms): 109 to 1,159 s each on 16 vCPUs (AMD EPYC, Intel Xeon).", "HSE06 single point, 4 runs (166 atoms): 487 to 1,197 s each on 16 vCPUs (AMD EPYC, Intel Xeon)."]}